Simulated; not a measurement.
{"formula": "SrAu2GaAl", "space_group": "P4/nmm", "property": "Mössbauer parameters", "of": {"nucleus": "197Au"}, "method": {"name": "r²SCAN", "program": "dft", "known_error": "Those of linear gold(I) were 11 to 38% too small, and those of square-planar gold(III) up to 1.9 mm/s off, most of all where the measured one is near zero."}, "notes": ["Spin–orbit coupling is left out, which can move the gradients at and beside Au. In our tests it moved some heavy elements' by next to nothing, and Bi's in Bi₂Se₃ by over half.", "The line was fitted to shifts from −1.47 to +2.45 mm/s, so one outside that range may be further off."], "caution": "Some of these results are doubtful; see the notes after them.", "values": {"sites": {"Au1": {"isomer_shift_mm_per_s": null, "quadrupole_splitting_mm_per_s": 0.57, "Vzz_1e21_V_per_m2": 5.36, "asymmetry": 0, "Vzz_axis": "along c"}, "Au2": {"isomer_shift_mm_per_s": null, "quadrupole_splitting_mm_per_s": 0.44, "Vzz_1e21_V_per_m2": 4.12, "asymmetry": 0, "Vzz_axis": "along c (towards a neighbouring Ga)"}}}, "structure": {"origin_choice": 2, "cell": {"a": 4.484, "c": 10.597}, "sites": [["Sr", "2c", 0.25, 0.25, 0.245], ["Au", "2a", 0.75, 0.25, 0], ["Au", "2c", 0.25, 0.25, 0.6258], ["Ga", "2c", 0.25, 0.25, 0.8723], ["Al", "2b", 0.75, 0.25, 0.5]], "relaxed_in": "r²SCAN", "starting_structure": "a calculated one from the Open Quantum Materials Database"}, "ground_state": {"method": "r²SCAN", "program": "dft", "energy_above_hull_meV_per_atom": 2, "magnetic_order": "none"}, "notes_on_the_results": {"notes": ["The parameters are for atoms at rest. Velocities are for the γ ray of 77.3 keV. The splitting has the sign of eQVzz, for the ground level's tabulated quadrupole moment Q of +547 mb (Stone, IAEA, INDC(NDS)-0833, 2021). A site's number counts its element's sites in the structure's order.", "At Au1 the isomer shift comes out as +3.79 mm/s.", "At Au2 the isomer shift comes out as +5.34 mm/s.", "At Au2, a coarser mesh of k-points changes the quadrupole splitting by 0.06 mm/s.", "By Löwdin's projections in the DFT code, Au1's d orbitals hold 9.60 electrons, and dxy + dx²−y² − (dxz + dyz)/2 − dz² is 0.00, with z along the axis of Vzz; Au2's d orbitals hold 9.56 electrons, and dxy + dx²−y² − (dxz + dyz)/2 − dz² is −0.01, with z along the axis of Vzz. These counts move charge from anions to cations, so they compare only between sites with like neighbours, and to about 0.03 electron. A positive imbalance makes Vzz more positive, but uneven p orbitals, which aren't counted, often outweigh it.", "The isomer shift is against a source in Pt, from the density at the nucleus by a straight line that is fitted to the measured shifts of 12 sites. It misses those by nearly a fifth of their range, so the shift isn't given as a value."]}, "run_times": {"this_property": ["r²SCAN single point with electric field gradients (10 atoms, 1,960 k-points): 69 s on 4 vCPUs (Intel Xeon).", "r²SCAN single point with electric field gradients on a coarser k-mesh as a check (10 atoms, 864 k-points): 43 s on 4 vCPUs (Intel Xeon).", "r²SCAN single point (10 atoms, 432 k-points): 32 s on 4 vCPUs (AMD EPYC).", "Together these used 9.6 vCPU-minutes."]}}